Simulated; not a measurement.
{"formula": "TbOCl", "space_group": "P4/nmm", "property": "elastic stiffness", "method": {"name": "r²SCAN, from the stresses under strains of about 1% with the atoms relaxed, at 0 K", "program": "our DFT code", "known_error": "In our tests of r²SCAN on semiconductors and insulators without moments, the bulk modulus was typically 6% from the measured one (167 crystals), and the shear modulus 4%, mostly too high (57)."}, "notes": ["The constants are the independent ones, in Voigt's notation, with x along a and y in the plane of a and b.", "The first three moduli are a polycrystal's, as Hill's means of Reuss's and Voigt's bounds, and they give the sound speeds and the Debye temperature. The hydrostatic bulk modulus is a single crystal's, in the limit of zero pressure. The minimum conductivity is Cahill's estimate of what vibrations alone would carry in the same solid fully disordered, at high temperature, and isn't the crystal's.", "An elastically stable crystal can still have unstable vibrations.", "With 4f held in the core, any softening from those electrons' order or their response to a strain is left out. In our tests on 19 such crystals of trivalent lanthanides, eight of them elements, the bulk modulus was typically 4% from the measured one.", "The remaining notes are on the crystal's structure and ground state.", "Tb is calculated as trivalent, with its 4f electrons held in the core, so their moment and levels are left out. Its PAW file is pslibrary's, regenerated with an added f projector that was set by agreement with VASP.", "Tb's filled 4f level can really lie above the anions' bands, and narrow the gap greatly.", "The gap in r²SCAN is usually too narrow, unless a real 4f level lies inside it."], "values": {"bulk_modulus_GPa": 84.9, "shear_modulus_GPa": 40.8, "young_modulus_GPa": 106, "poisson_ratio": 0.29, "elastically_stable": true, "elastic_constants_GPa": {"C11": 175, "C12": 57.3, "C13": 64.9, "C33": 85.9, "C44": 34.7, "C66": 71.2}, "density_g_per_cm3": 6.86, "hydrostatic_bulk_modulus_GPa": 79.8, "bulk_modulus_bounds_GPa": [79.8, 90.1], "shear_modulus_bounds_GPa": [36.9, 44.7], "universal_anisotropy_index": 1.2, "bulk_over_shear_modulus": 2.08, "young_moduli_along_x_y_z_GPa": [126, 126, 49.7], "linear_compressibilities_along_x_y_z_per_TPa": [1.82, 1.82, 8.89], "longitudinal_sound_speed_km_per_s": 4.51, "transverse_sound_speed_km_per_s": 2.44, "mean_sound_speed_km_per_s": 2.72, "debye_temperature_K": 315, "minimum_lattice_thermal_conductivity_W_per_m_K": 0.79}, "structure": {"origin_choice": 2, "cell": {"a": 3.903, "c": 6.687}, "sites": [["Tb", "2c", 0.25, 0.25, 0.1687], ["O", "2a", 0.75, 0.25, 0], ["Cl", "2c", 0.25, 0.25, 0.6293]], "relaxed_in": "r²SCAN", "starting_structure": "a calculated one from the Open Quantum Materials Database"}, "ground_state": {"method": "r²SCAN", "program": "our DFT code", "energy_above_hull_meV_per_atom": 0, "magnetic_order_without_4f_moments": "none"}, "run_times": {"this_property": ["Our DFT code, r²SCAN relaxation in a fixed cell for the elastic constants, 5 runs (6 atoms, 192 k-points): from 11 s (2 steps) to 25 s (4 steps) on 4 vCPUs (AMD EPYC), summing to 77 s."]}}